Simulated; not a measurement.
{"material": "amorphous SiO₂/largely crystalline HfO₂ with an oxide layer of 75% Lu and 25% Be", "family": "dipole layers between amorphous silica and largely crystalline hafnia", "design": {"dopant": "Lu", "codopant": "Be", "share": 25}, "added_cations_1e14_per_cm2": {"Be": 1.81, "Lu": 5.44}, "method": "Learned potentials made this structure. NEP89 quenched the two films, and PET-MAD relaxed them, and then, with every mass set to 25 u, melted the middle of the stack at 5000 K, held it at 3200 K for 4.5 ps, cooled it to 1400 K in 9 ps and then to 100 K, and relaxed it. r²SCAN at 500 eV (PAW, Γ point, dipole correction) then relaxed it for up to 12 steps, towards 0.12 eV/Å. Atoms tagged 0 stayed where the potentials put them, and those tagged 2 moved as one body. The undoped stacks' and crystalline oxides' values were calculated beforehand in the DFT code, with the same PAW files. A threshold shift is the vacuum step of a blank, which is the same stack with a layer of HfO₂, less this stack's.", "check_against_measurements": "This method missed its check: for six elements, differences between mean shifts were 0.32 V off, where 0.25 was allowed and predicting no change gives 0.44. That supports a large change's direction, and not its size. The other quantities are unchecked. No measured shift was compared for Be. No measured shift was compared for Lu.", "limits": "There is no silicon channel, gate metal or fixed charge, and the layer was put at the interface by hand. The potentials have no explicit long-range electrostatics. PET-MAD's energies favour large dipoles more than r²SCAN's do, so it probably exaggerates differences between layers. The slab's free faces can set its gap. The melt's height is fixed by an assumed volume for each oxide, which the added thickness mostly repeats.", "note": "This is one small glass. Its step scatters from glass to glass by 0.6 to 1.2 V, depending on the layer, so only the mean of many is a prediction. A state's shares are as the DFT code divides it among the atoms, and another division would give other shares.", "zero_of_the_shifts": "The blank only adds HfO₂ to HfO₂, which should shift nothing, yet its vacuum step lies 0.26 ± 0.05 V from that of the stack with no layer, for an unknown cause. So the zero of these shifts is unsure by about that much, and those from the blank were mostly more negative than the measured ones. This layer's mean shift is negative from the blank and positive from the stack with no layer, so the calculation doesn't show which way it moves a threshold.", "threshold_shift_of_all_cells_V": {"mean": -0.246, "standard_error": 0.077, "cells": 128, "mean_from_the_stack_with_no_layer": 0.019}, "r2SCAN": {"vacuum_step_hafnia_less_silica_eV": -0.769, "slab_gap_eV": 4.149, "highest_filled_state_shares": {"Si": 0.01, "O": 0.92, "Hf": 0.02, "Be": 0.01, "Lu": 0.03}, "lowest_empty_state_shares": {"Si": 0.28, "O": 0.59, "Hf": 0.09, "Be": 0.01, "Lu": 0.03}, "threshold_shift_V": -0.624, "largest_force_left_eV_per_angstrom": 0.118, "dopants": {"Be": {"effective_coordination_number": 2.83, "oxygen_bond_angstrom": 1.561, "share_of_its_oxygens_on_Si": 0.6, "share_of_its_oxygens_on_Hf": 0.2}, "Lu": {"effective_coordination_number": 5.43, "oxygen_bond_angstrom": 2.252, "share_of_its_oxygens_on_Si": 0.38, "share_of_its_oxygens_on_Hf": 0.58}}, "Si_O_Si_bridges": 42, "oxygens_on_one_Si": 11, "O_O_bonds": 0}, "structure_from_the_learned_potentials": {"cell_angstrom": [10.5, 10.5, 29.0], "elements": "Si O O O O O O O O O Si Si O Si O O O O O Si O O Si Si Si O O Si O O O O O Si Si Si Si O O O Si O Si O O Si O Si O O O O O O O Si Si O O Si O Si Si O O Si O O O O O Si Hf Hf O Hf Hf O O O Hf O Hf O O O O O O O O O O O Hf Hf O O O O O O O O O O O Hf O O O Hf O Hf Hf O Hf O O Hf O Hf Hf O O Hf O O Hf O O Hf Hf O Hf O O O Hf O Hf O O Hf Be O Lu Lu O O O O Lu Be Lu Lu O Lu O O O O O", "tags": "0100100000001111101000011001101000111101010101101010101100100110000111101112121222122222222111221122211212211212121112121222111221112121111212211111111111111111111", "positions_angstrom": [[1.001, 0.464, 6.439], [0.667, 8.932, 10.148], [0.733, 9.462, 5.812], [10.414, 1.648, 6.098], [4.904, 6.236, 16.375], [9.079, 9.995, 8.776], [3.467, 5.588, 7.651], [7.79, 6.24, 5.451], [2.524, 7.428, 5.826], [0.857, 7.606, 7.764], [3.625, 1.691, 6.903], [9.263, 5.832, 6.034], [10.178, 2.321, 12.49], [5.996, 6.376, 15.152], [8.173, 3.704, 13.306], [7.108, 5.758, 12.128], [5.924, 4.905, 14.41], [1.061, 4.887, 8.001], [9.009, 10.485, 12.202], [0.24, 6.236, 8.394], [2.949, 3.075, 7.389], [9.174, 3.035, 8.13], [0.988, 7.881, 6.161], [6.523, 5.566, 10.609], [4.034, 3.528, 10.85], [4.939, 6.402, 5.503], [7.831, 2.153, 6.073], [10.458, 0.769, 12.086], [0.263, 6.385, 9.962], [4.55, 7.909, 7.583], [4.681, 2.061, 10.302], [6.599, 3.22, 8.13], [0.977, 0.293, 8.045], [2.572, 4.368, 8.264], [9.148, 3.469, 11.918], [0.129, 10.257, 9.326], [0.299, 7.595, 11.004], [7.321, 9.209, 10.659], [10.41, 6.859, 5.441], [7.544, 8.537, 13.215], [3.802, 6.824, 6.618], [8.326, 2.792, 10.619], [9.294, 2.764, 6.507], [7.669, 4.934, 9.64], [5.089, 1.95, 6.235], [8.306, 9.095, 11.919], [2.921, 4.056, 9.775], [7.906, 3.385, 9.108], [3.29, 3.659, 12.245], [3.947, 0.714, 8.136], [9.17, 4.922, 18.166], [9.305, 6.053, 7.658], [0.238, 0.889, 10.465], [6.349, 5.993, 7.613], [9.985, 4.827, 11.881], [6.204, 8.987, 14.031], [7.565, 9.588, 9.107], [6.233, 4.165, 5.676], [0.976, 7.081, 12.374], [6.339, 5.727, 6.006], [6.504, 0.295, 8.881], [4.968, 0.732, 9.402], [4.3, 9.511, 11.893], [2.498, 0.951, 5.991], [7.126, 8.416, 8.088], [6.422, 2.822, 6.544], [9.533, 4.225, 5.781], [9.271, 7.83, 11.587], [5.878, 6.928, 9.909], [5.338, 4.485, 10.788], [4.502, 10.001, 10.41], [5.906, 7.376, 8.318], [1.281, 2.152, 19.567], [8.623, 3.226, 19.277], [9.823, 2.386, 15.368], [8.777, 6.961, 23.13], [5.227, 8.691, 19.341], [1.773, 8.216, 21.546], [3.612, 7.52, 18.48], [1.777, 0.241, 21.74], [3.526, 9.628, 22.03], [5.276, 8.216, 21.548], [0.702, 5.337, 18.331], [0.029, 5.812, 23.554], [3.526, 3.005, 23.501], [8.776, 5.489, 21.744], [0.026, 8.251, 23.502], [5.274, 2.965, 21.544], [7.022, 3.004, 23.5], [7.026, 8.254, 23.505], [3.527, 0.564, 23.554], [3.454, 9.402, 19.998], [3.89, 4.343, 19.876], [7.024, 1.942, 18.666], [3.526, 4.376, 22.029], [0.026, 9.626, 22.032], [1.648, 10.104, 18.232], [5.368, 7.627, 14.272], [0.027, 3.003, 23.499], [7.025, 0.564, 23.559], [1.777, 2.966, 21.544], [6.155, 6.887, 19.099], [6.304, 2.101, 15.394], [3.527, 5.814, 23.557], [5.375, 4.016, 17.741], [8.775, 8.216, 21.548], [5.278, 0.24, 21.74], [1.61, 8.385, 19.31], [4.578, 1.695, 17.282], [5.275, 5.49, 21.741], [7.015, 9.645, 19.907], [7.026, 9.626, 22.034], [5.222, 9.814, 17.671], [1.778, 6.961, 23.128], [4.964, 2.652, 19.207], [9.839, 1.463, 19.328], [6.52, 0.833, 16.803], [8.775, 0.24, 21.745], [2.216, 1.071, 15.844], [5.277, 1.711, 23.128], [2.697, 5.272, 17.598], [8.776, 1.712, 23.129], [5.276, 6.961, 23.13], [7.024, 5.815, 23.554], [5.396, 9.954, 12.964], [3.209, 0.011, 17.147], [6.729, 9.69, 15.362], [0.027, 0.564, 23.555], [1.777, 1.713, 23.128], [1.112, 7.258, 17.458], [10.489, 9.428, 19.981], [4.588, 5.662, 18.529], [7.025, 4.377, 22.029], [8.405, 0.039, 17.166], [0.027, 4.377, 22.029], [2.637, 3.732, 14.986], [7.209, 4.425, 19.966], [2.937, 8.954, 15.846], [8.802, 10.103, 19.068], [1.779, 5.491, 21.738], [2.834, 6.992, 16.386], [3.522, 8.255, 23.5], [8.775, 2.965, 21.546], [1.167, 2.685, 15.859], [9.398, 3.518, 14.486], [8.766, 8.202, 18.219], [9.341, 6.374, 13.482], [8.609, 8.555, 16.111], [10.076, 8.073, 14.656], [10.403, 4.746, 14.504], [1.015, 10.488, 12.957], [1.135, 3.144, 17.814], [8.421, 6.579, 19.544], [6.904, 4.647, 13.22], [1.582, 8.664, 13.941], [4.738, 3.422, 15.754], [3.135, 8.641, 12.345], [1.811, 4.896, 13.319], [0.297, 6.638, 19.734], [7.565, 6.739, 15.397], [2.327, 6.569, 14.563], [0.156, 3.924, 19.95], [3.212, 1.712, 19.413]]}, "structure_after_r2SCAN": {"cell_angstrom": [10.5, 10.5, 29.0], "elements": "Si O O O O O O O O O Si Si O Si O O O O O Si O O Si Si Si O O Si O O O O O Si Si Si Si O O O Si O Si O O Si O Si O O O O O O O Si Si O O Si O Si Si O O Si O O O O O Si Hf Hf O Hf Hf O O O Hf O Hf O O O O O O O O O O O Hf Hf O O O O O O O O O O O Hf O O O Hf O Hf Hf O Hf O O Hf O Hf Hf O O Hf O O Hf O O Hf Hf O Hf O O O Hf O Hf O O Hf Be O Lu Lu O O O O Lu Be Lu Lu O Lu O O O O O", "tags": "0100100000001111101000011001101000111101010101101010101100100110000111101112121222122222222111221122211212211212121112121222111221112121111212211111111111111111111", "positions_angstrom": [[1.001, 0.464, 6.439], [0.638, 8.889, 10.117], [0.733, 9.462, 5.812], [10.414, 1.648, 6.098], [4.709, 5.898, 16.117], [9.079, 9.995, 8.776], [3.467, 5.588, 7.651], [7.79, 6.24, 5.451], [2.524, 7.428, 5.826], [0.857, 7.606, 7.764], [3.625, 1.691, 6.903], [9.263, 5.832, 6.034], [10.176, 2.197, 12.487], [5.775, 6.004, 14.882], [8.106, 3.541, 13.192], [7.129, 5.672, 12.107], [5.727, 4.534, 14.151], [1.061, 4.887, 8.001], [8.961, 10.385, 12.17], [0.24, 6.236, 8.394], [2.949, 3.075, 7.389], [9.174, 3.035, 8.13], [0.988, 7.881, 6.161], [6.512, 5.534, 10.597], [4.048, 3.459, 10.83], [4.939, 6.402, 5.503], [7.831, 2.153, 6.073], [10.419, 0.642, 12.077], [0.243, 6.341, 9.955], [4.55, 7.909, 7.583], [4.712, 2.022, 10.284], [6.599, 3.22, 8.13], [0.977, 0.293, 8.045], [2.572, 4.368, 8.264], [9.138, 3.311, 11.876], [0.13, 10.229, 9.315], [0.236, 7.567, 10.975], [7.242, 9.198, 10.634], [10.41, 6.859, 5.441], [7.454, 8.398, 13.14], [3.802, 6.824, 6.618], [8.295, 2.707, 10.573], [9.294, 2.764, 6.507], [7.677, 4.922, 9.64], [5.089, 1.95, 6.235], [8.23, 9.011, 11.876], [2.949, 4.054, 9.771], [7.906, 3.385, 9.108], [3.285, 3.478, 12.214], [3.947, 0.714, 8.136], [8.922, 4.405, 17.873], [9.305, 6.053, 7.658], [0.242, 0.833, 10.474], [6.349, 5.993, 7.613], [10.02, 4.64, 11.803], [5.992, 8.613, 13.831], [7.565, 9.588, 9.107], [6.233, 4.165, 5.676], [0.824, 7.015, 12.349], [6.339, 5.727, 6.006], [6.504, 0.295, 8.881], [4.967, 0.694, 9.389], [4.114, 9.38, 11.757], [2.498, 0.951, 5.991], [7.126, 8.416, 8.088], [6.422, 2.822, 6.544], [9.533, 4.225, 5.781], [9.169, 7.765, 11.446], [5.862, 6.895, 9.904], [5.345, 4.436, 10.808], [4.425, 9.943, 10.325], [5.906, 7.376, 8.318], [1.034, 1.418, 19.217], [8.379, 2.689, 18.957], [9.567, 2.18, 15.271], [8.475, 6.329, 22.798], [4.951, 8.128, 19.055], [1.472, 7.583, 21.214], [3.376, 6.935, 18.284], [1.475, -0.392, 21.409], [3.224, 8.995, 21.698], [4.974, 7.583, 21.216], [0.454, 4.775, 18.079], [-0.273, 5.179, 23.222], [3.224, 2.372, 23.169], [8.474, 4.856, 21.412], [-0.276, 7.619, 23.171], [4.973, 2.333, 21.213], [6.72, 2.371, 23.168], [6.724, 7.622, 23.174], [3.226, -0.068, 23.222], [3.142, 8.869, 19.648], [3.641, 3.765, 19.547], [6.729, 1.401, 18.371], [3.224, 3.744, 21.698], [-0.276, 8.994, 21.7], [1.266, 9.888, 18.189], [5.2, 7.212, 13.897], [-0.275, 2.371, 23.167], [6.723, -0.068, 23.227], [1.475, 2.334, 21.213], [5.934, 6.35, 18.802], [6.109, 1.607, 15.074], [3.225, 5.181, 23.225], [5.145, 3.532, 17.37], [8.473, 7.583, 21.216], [4.976, -0.392, 21.408], [1.3, 7.873, 19.021], [4.311, 1.265, 16.889], [4.973, 4.858, 21.409], [6.729, 9.069, 19.613], [6.724, 8.994, 21.702], [4.935, 9.412, 17.52], [1.476, 6.328, 22.796], [4.752, 2.144, 18.866], [9.512, 0.914, 19.029], [6.245, 0.357, 16.52], [8.473, -0.393, 21.413], [1.912, 0.441, 15.644], [4.975, 1.079, 22.796], [2.45, 4.762, 17.311], [8.474, 1.08, 22.798], [4.974, 6.329, 22.798], [6.723, 5.182, 23.222], [5.233, 9.679, 12.847], [2.962, -0.341, 17.133], [6.359, 9.175, 15.266], [-0.275, -0.068, 23.223], [1.475, 1.081, 22.796], [0.874, 6.794, 17.268], [10.149, 8.816, 19.677], [4.37, 5.116, 18.253], [6.723, 3.745, 21.698], [8.145, -0.409, 16.907], [-0.275, 3.745, 21.697], [2.362, 3.235, 14.75], [6.878, 3.799, 19.63], [2.727, 8.509, 15.889], [8.498, 9.594, 18.808], [1.477, 4.859, 21.406], [2.62, 6.53, 16.206], [3.22, 7.622, 23.168], [8.473, 2.333, 21.214], [0.972, 2.117, 15.614], [9.229, 3.398, 14.477], [8.491, 7.702, 17.934], [9.216, 6.189, 13.327], [8.363, 8.167, 15.885], [9.938, 7.863, 14.534], [10.2, 4.616, 14.453], [0.942, 10.363, 12.978], [0.986, 2.543, 17.558], [8.168, 6.065, 19.238], [6.83, 4.441, 13.065], [1.452, 8.491, 13.952], [4.544, 2.944, 15.362], [2.899, 8.574, 12.188], [1.601, 4.578, 13.189], [0.004, 6.067, 19.465], [7.349, 6.366, 15.11], [2.206, 6.24, 14.344], [-0.134, 3.314, 19.618], [3.04, 1.098, 19.026]]}, "run_times": ["melt and quench of 2 cells with the learned potential PET-MAD, 64 runs (163 atoms): 2,660 to 5,688 s each on 4 vCPUs (AMD EPYC, Intel Xeon).", "r²SCAN relaxation, 128 runs (163 atoms): 134 to 571 s each on 16 vCPUs (AMD EPYC, Intel Xeon).", "HSE06 single point, 4 runs (163 atoms): 427 to 854 s each on 16 vCPUs (AMD EPYC, Intel Xeon)."]}